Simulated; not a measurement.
{"formula": "CuC6H8O4·2H2O", "space_group": "P-1", "property": "relaxed structure and formation energy", "method": {"name": "r²SCAN+rVV10", "program": "dft", "known_error": "On molecular and organic crystals with hydrogen in our tests, none with a Hubbard U, it put 14 formation energies 0.1 eV per atom below their measured enthalpies, and made volumes 5% too small, on average. Its competing phases and elements may have used one too. Put on one zero, their energies agreed within 0.13 meV per atom in nine of ten, but about one magnetic run in fifty ended in another state."}, "notes": ["The hull is built from a list of measured and predicted phases of these elements, in the same method. Most of those were relaxed by a learned potential and then loosely by DFT, which in a few left the potential's cell as it was.", "In our tests the cohesive energies of 22 transition metals missed by 0.4 eV per atom on average, and a compound carries its elements' errors in proportion.", "The formation energy leaves out zero-point energy, which matters with so much hydrogen.", "An organic compound can lie far above the hull and still keep, since its bonds change only over high barriers.", "A label such as H1 counts that element's sites, in the structure's order.", "The formation energy is relative to fcc Cu, H₂ molecules, graphite and O₂ molecules.", "Our list of phases has no other structure of this formula, so none was compared.", "r²SCAN binds monovalent Cu in oxides too weakly against divalent Cu and the metal, by about 0.1 eV for each Cu atom in our test against measurement. So it makes Cu₂O unstable against CuO and Cu, though the real one is stable.", "Without a U, the gap in r²SCAN+rVV10 of a compound with moments on an open d shell can be several times too narrow.", "r²SCAN+rVV10 can choose the wrong magnetic order, or give one to a crystal that really has none."], "caution": "Some of these results are doubtful; see the notes after them.", "values": {"formation_energy_eV_per_atom": -0.653, "energy_above_hull_meV_per_atom": 115, "cohesive_energy_eV_per_atom": 4.47, "band_gap_eV": 1.73, "gap_is_direct": false, "least_direct_gap_eV": 2.21, "density_g_per_cm3": 2.05, "volume_Å3_per_atom": 7.89, "magnetic_order": "ferromagnetic", "kind_of_order_is_decided_in_this_method": false, "net_moment_μB_per_formula_unit": 1.0, "dimensions_of_bonding": 1, "is_polar": false, "nearest_neighbours_Å": {"H–O": 0.99, "H–C": 1.09, "C–O": 1.24, "Cu–O": 1.93}, "neighbours": {"Cu": "4 O (2 at 1.93 and 2 at 1.96 Å) [CuO₄ square]", "H1, H2, H3 and H5": "1 C at 1.09 to 1.10 Å", "H4 and H6": "1 O at 0.99 to 1.01 Å, facing 1 O at 1.60 to 1.65 Å (O–H···O 173°)", "C1 and C2": "2 H at 1.09 to 1.10 Å (105 to 106° apart) and 2 C at 1.51 to 1.52 Å (C–C–C 112 to 113°)", "C3": "2 O at 1.24 and 1.29 Å (123° apart) and 1 C at 1.51 Å", "O1": "1 C at 1.29 Å and 1 Cu at 1.93 Å (C–O–Cu 121°)", "O2": "1 C at 1.24 Å", "O3": "2 H at 0.99 and 1.01 Å (108° apart) and 1 Cu at 1.96 Å"}, "shortest_distances_of_other_pairs_Å": {"Cu–Cu": 3.72}, "lowest_mixture_of_other_formulas": [{"formula": "H2O", "space_group": "R-3", "share_of_atoms": 0.72, "formation_energy_eV_per_atom": -1.067, "structure_is_from": "the Materials Project"}, {"formula": "C", "share_of_atoms": 0.24}, {"formula": "Cu", "share_of_atoms": 0.04}], "energy_above_that_mixture_meV_per_atom": 115}, "measured": ["The calculation began from the structure of COD 8100940 (Zeitschrift für Kristallographie - New Crystal Structures 216, 263, 2001).", "Measured: volume 8.52 Å³/atom (293 K, diffraction)."], "structure": {"cell": {"a": 3.719, "b": 4.735, "c": 11.396, "alpha": 82.76, "beta": 83.28, "gamma": 85.82}, "sites": [["Cu", "1a", 0, 0, 0], ["H", "2i", 0.1258, 0.7912, 0.4415], ["H", "2i", 0.2328, 0.6719, 0.6606], ["H", "2i", 0.2209, 0.4032, 0.3063], ["H", "2i", 0.2307, 0.3931, 0.0963], ["H", "2i", 0.3274, 0.2925, 0.5225], ["H", "2i", 0.4283, 0.0955, 0.1485], ["C", "2i", -0.0468, 0.5004, 0.3326], ["C", "2i", 0.0557, 0.3843, 0.5482], ["C", "2i", 0.1505, 0.2765, 0.7662], ["O", "2i", 0.0061, 0.6923, 0.1285], ["O", "2i", 0.376, 0.0777, 0.7448], ["O", "2i", 0.3348, 0.2041, 0.0755]], "relaxed_in": "r²SCAN+rVV10", "before_relaxation": {"source": "a measured one from the Crystallography Open Database", "space_group": "P-1", "cell": {"a": 3.861, "b": 4.928, "c": 11.326, "alpha": 84.34, "beta": 87.08, "gamma": 83.45}, "sites": [["Cu", "1a", 0, 0, 0], ["H", "2i", 0.0704, 0.7815, 0.4632], ["H", "2i", 0.1075, 0.6305, 0.69], ["H", "2i", 0.2504, 0.4704, 0.31], ["H", "2i", 0.2613, 0.3626, 0.0844], ["H", "2i", 0.302, 0.3234, 0.5311], ["H", "2i", 0.3783, 0.1382, 0.1403], ["C", "2i", 0.0169, 0.5234, 0.3279], ["C", "2i", 0.0523, 0.3847, 0.5477], ["C", "2i", 0.0953, 0.2584, 0.77], ["O", "2i", 0.0481, 0.7058, 0.1258], ["O", "2i", 0.3096, 0.0608, 0.7498], ["O", "2i", 0.3248, 0.2022, 0.0762]]}}, "notes_on_the_results": {"notes": ["DFT reaches this structure both by itself and after a learned potential has taken the relaxation's first steps. No distortion of lower symmetry was looked for, except any that an order of spins or orbitals brings, so the crystal may be unstable against one.", "Another state ties with parallel spins, which are shown by convention.", "The lowest orders that were compared lie within 1 meV per magnetic atom of each other, so in this method the crystal would order only below about 10 K, if at all, unless other pairs of spins couple more strongly.", "Its volume ends 7% smaller than in the measured structure from which it began. The calculation leaves out thermal and zero-point expansion.", "The strongest bonds, judged by their lengths, form chains, and the shortest contact between those is H–O at 1.60 Å. Between atoms other than H it is O–O at 2.60 Å.", "The magnetic order is undecided, since the lowest states are too close to rank with confidence.", "The gap depends on the order: in r²SCAN+rVV10 and on the same k-points, another state, with opposed spins and no net moment, has a gap that is 0.20 eV wider.", "The band gap runs from the top of the valence bands at the zone-boundary point k = (0.5, 0, 0) in the majority spin to the bottom of the conduction bands at the zone-boundary point k = (0, 0.5, 0) in the other. The least direct gap within one spin lies at a point near k = (0.06, 0.33, −0.11). Here k is in the reciprocal axes of the conventional cell."]}, "run_times": {"relaxation_and_ground_state": ["The learned potential PET-MAD, first guess at the structure, which DFT may not use (25 atoms): 20 s on 4 vCPUs (Intel Xeon).", "r²SCAN+rVV10 single point, 22 runs: from 5 s (25 atoms, 48 k-points, spin-polarised, light settings) to 20 s (50 atoms, 80 k-points, spin-polarised, light settings) on 16 vCPUs (AMD EPYC), summing to 3.9 min.", "r²SCAN+rVV10 relaxation, 9 runs (spin-polarised): from 11 s (25 atoms, 48 k-points, 2 steps) to 42 s (50 atoms, 24 k-points, 15 steps) on 16 vCPUs (AMD EPYC), summing to 3.5 min.", "r²SCAN+rVV10 single point with band energies, 3 runs (25 atoms, 216 k-points, spin-polarised): from 18 s (bands at 15 k-points) to 27 s (bands at 180 k-points) on 16 vCPUs (AMD EPYC), summing to 67 s.", "Together these used 2.3 vCPU-hours."]}}